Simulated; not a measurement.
{"formula": "C16H16Cl2N2O3", "space_group": "P-1", "property": "orbital make-up of the electronic states", "method": {"name": "r²SCAN+rVV10, with Löwdin's projections of the states", "program": "our DFT code", "known_error": "In our tests on 61 crystals, our DFT code and VASP agreed within 0.05 eV on a centre and 1 point on a share nine times in ten, but another choice of orbitals often changes a share by 10 to 60% of itself, and typically moves a centre by 0.1 eV, or by 0.3 for an early metal's d and 0.7 for a metal's p."}, "notes": ["Our DFT code projects the states on free atoms' orbitals, made orthogonal by Löwdin's method, and our own script averages over energy, so counts and shares are approximate.", "A shell's centre is the mean energy of the middle 80% of its filled states, over all its element's atoms, and its marks are the means around their 10% and 90% points. Its count includes its share of the bonds, so a formally empty shell has one too.", "Energies are from the valence-band top, and states are counted down to −12 eV. A shell may have gaps between its marks, so its centre is a mean and needn't be a level. Weight in a distant band can pull a mark far out, and the centre too.", "The shares of the highest filled and the lowest empty state are means over any states that are degenerate with them. Those within 0.3 eV can differ, since a flatter band nearby can outweigh that state.", "The rest of the states lies in shells that aren't named, such as most elements' outer s, or in no orbital, as between the atoms.", "The remaining notes are on the crystal's structure and ground state.", "In a crystal of molecules, the gap in r²SCAN+rVV10 was typically 35 to 45% narrower than by G₀W₀ in our tests."], "caution": "Some of these results are doubtful; see the notes after them.", "structure": {"cell": {"a": 6.638, "b": 8.614, "c": 14.325, "alpha": 72.71, "beta": 81.44, "gamma": 82.29}, "sites": [["C", "2i", 0.0127, 0.1856, 0.3798], ["C", "2i", 0.0352, 0.1709, 0.2064], ["C", "2i", 0.04, 0.8726, 0.8668], ["C", "2i", 0.0563, 0.3749, 0.8394], ["C", "2i", 0.067, 0.8559, 0.698], ["C", "2i", 0.0769, 0.7144, 0.3121], ["C", "2i", 0.1125, 0.3474, 0.6751], ["C", "2i", 0.1331, 0.6881, 0.1466], ["C", "2i", 0.1801, 0.3911, 0.75], ["C", "2i", 0.1614, 0.7586, 0.3893], ["C", "2i", 0.1982, 0.732, 0.2212], ["C", "2i", 0.2213, 0.9462, 0.843], ["C", "2i", 0.251, 0.9295, 0.6784], ["C", "2i", 0.2988, 0.4773, 0.9063], ["C", "2i", 0.3283, 0.9756, 0.7493], ["C", "2i", 0.4428, 0.3726, 0.4064], ["H", "2i", 0.0411, 0.1515, 0.0598], ["H", "2i", 0.1246, 0.2354, 0.5243], ["H", "2i", 0.1746, 0.203, 0.3717], ["H", "2i", 0.2121, 0.3613, 0.6064], ["H", "2i", 0.2249, 0.7031, 0.0759], ["H", "2i", 0.3289, 0.4358, 0.7384], ["H", "2i", 0.3132, 0.5865, 0.8435], ["H", "2i", 0.3032, 0.5083, 0.9741], ["H", "2i", 0.3306, 0.9528, 0.6045], ["H", "2i", 0.301, 0.4269, 0.3748], ["H", "2i", 0.3443, 0.7816, 0.2106], ["H", "2i", 0.4234, 0.3839, 0.8977], ["H", "2i", 0.467, 0.0366, 0.7314], ["H", "2i", 0.4475, 0.6632, 0.6503], ["H", "2i", 0.5106, 0.2113, 0.5288], ["H", "2i", 0.5046, 0.4655, 0.4291], ["O", "2i", 0.1055, 0.4161, 0.9164], ["O", "2i", 0.3433, 0.7845, 0.3802], ["O", "2i", 0.3981, 0.2348, 0.4874], ["N", "2i", 0.0316, 0.7674, 0.4715], ["N", "2i", 0.1103, 0.8025, 0.5438], ["Cl", "2i", 0.2617, 0.2644, 0.1752], ["Cl", "2i", 0.3187, 1.0038, 0.9324]], "relaxed_in": "r²SCAN+rVV10", "starting_structure": "a measured one from the Crystallography Open Database"}, "values": {"filled_shells": {"C 2p": {"electrons_per_atom": 2.7, "centre_eV": -5.14, "lower_mark_eV": -9.4, "upper_mark_eV": -1.2}, "H 1s": {"electrons_per_atom": 0.6, "centre_eV": -5.77, "lower_mark_eV": -9.8, "upper_mark_eV": -2.5}, "O 2p": {"electrons_per_atom": 4.5, "centre_eV": -3.85, "lower_mark_eV": -7.6, "upper_mark_eV": -1.0}, "N 2p": {"electrons_per_atom": 3.4, "centre_eV": -5.27, "lower_mark_eV": -10.5, "upper_mark_eV": -0.8}, "Cl 3p": {"electrons_per_atom": 5.1, "centre_eV": -3.47, "lower_mark_eV": -6.7, "upper_mark_eV": -1.7}}, "shares_within_0.3_eV_of_the_valence_band_top_percent": {"C 2p": 57, "N 2p": 24, "O 2p": 9, "Cl 3p": 7, "H 1s": 1, "the rest": 1}, "shares_within_0.3_eV_of_the_conduction_band_bottom_percent": {"C 2p": 70, "N 2p": 16, "O 2p": 7, "Cl 3p": 2, "H 1s": 1, "the rest": 4}, "shares_of_the_highest_filled_state_percent": {"C 2p": 56, "N 2p": 23, "Cl 3p": 12, "O 2p": 6, "H 1s": 1, "the rest": 1}, "shares_of_the_lowest_empty_state_percent": {"C 2p": 69, "N 2p": 18, "O 2p": 6, "Cl 3p": 1, "H 1s": 1, "the rest": 5}}, "ground_state": {"method": "r²SCAN+rVV10", "program": "our DFT code", "energy_above_hull_meV_per_atom": 301, "magnetic_order": "none"}, "notes_on_the_results": {"notes": ["What a shell has below the lowest energy that is counted, as in the 2s bands of N, O and F, is left out, so its count can be short. That limit may run through a band here, so the marks and centres of N 2p may depend on it.", "The remaining notes are on the crystal's structure and ground state.", "Its volume ends 8% smaller than in the measured structure from which it began. The calculation leaves out thermal and zero-point expansion."]}, "run_times": {"this_property": ["Our DFT code, r²SCAN+rVV10 single point with density of states (78 atoms, 36 k-points, 252-point k-mesh for the density of states): 2.6 min on 16 vCPUs (AMD EPYC)."]}}